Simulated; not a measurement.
{"formula": "CsIn2PuCl6", "space_group": "C2", "property": "relaxed structure and formation energy", "method": {"name": "r²SCAN+U (U = 1 eV on Pu)", "program": "dft", "known_error": "On 18 oxides and halides of Np and Pu in our tests, each left out of the fit of its elements' energies, it missed measured formation enthalpies by 0.04 eV per atom on average, but, partly against estimated enthalpies, it put some halides 0.05 to 0.27 too low."}, "notes": ["A learned potential took the relaxation's first steps, and DFT finished it. No distortion of lower symmetry was looked for, except any that an order of spins or orbitals brings, so the crystal may be unstable against one.", "The values with spin–orbit coupling rest on a further run, with no atom moved and the spins started along c. All the others leave it out.", "The hull is built from a list of measured and predicted phases of these elements, in the same method. Most of those were relaxed by a learned potential and then loosely by DFT, which in a few left the potential's cell as it was.", "The energies of the metals with a U, and of O₂, F₂ and Cl₂, each have a shift that is fitted to measured formation enthalpies.", "The density takes Pu's mass number as 244.", "A label such as Cl1 counts that element's sites, in the structure's order.", "The formation energy is relative to bcc Cs, tetragonal In, Pu's fitted energy and Cl₂'s fitted energy.", "Our list of phases has no other structure of this formula, so none was compared.", "The moments on plutonium are the spins alone, without the orbital moment, which opposes the spin and is usually as large or larger. The real moments on plutonium, and their order, may be quite different, or they may vanish. With five 5f electrons plutonium's real moment is about 1 μB at most, and with six it is zero, so a larger spin here doesn't mean a larger real moment.", "Plutonium has no stable isotope, so this crystal is radioactive.", "The formation energy isn't corrected for spin–orbit coupling.", "In our tests on NpO₂ and PuO₂, the gap in r²SCAN+U was 0.9 to 1.4 eV too narrow (against the measured gaps in McCleskey et al., J. Appl. Phys. 113, 013515, 2013).", "With spin–orbit coupling a gap in r²SCAN+U is usually too narrow, so it needn't be nearer the real one than the gap without.", "r²SCAN+U can choose the wrong magnetic order, or give one to a crystal that really has none."], "caution": "Some of these results are doubtful; see the notes after them.", "structure": {"cell": {"a": 12.734, "b": 7.685, "c": 8.627, "beta": 115.52}, "sites": [["Cs", "2a", 0, 0, 0], ["In", "4c", 0.2236, 0.9455, 0.6919], ["Pu", "2b", 0, 0.5214, 0.5], ["Cl", "4c", 0.0865, 0.2812, 0.3549], ["Cl", "4c", 0.0952, 0.7753, 0.3767], ["Cl", "4c", 0.1972, 0.5846, 0.7967]], "relaxed_in": "r²SCAN+U (U = 1 eV on Pu)", "before_relaxation": {"source": "a calculated one from the Alexandria database", "space_group": "R3", "cell": {"a": 7.974, "c": 20.874}, "sites": [["Cs", "3a", 0, 0, 0], ["In", "3a", 0, 0, 0.2059], ["In", "3a", 0, 0, 0.7169], ["Pu", "3a", 0, 0, 0.5166], ["Cl", "9b", 0.0599, 0.3632, 0.1146], ["Cl", "9b", 0.089, 0.6984, 0.2702]]}}, "values": {"formation_energy_eV_per_atom": -1.812, "energy_above_hull_meV_per_atom": 40, "band_gap_eV": 2.04, "gap_is_direct": false, "least_direct_gap_eV": 2.05, "density_g_per_cm3": 3.57, "volume_Å3_per_atom": 38.09, "magnetic_order": "ferromagnetic", "kind_of_order_is_decided_in_this_method": false, "net_moment_μB_per_formula_unit": 5.0, "band_gap_with_spin_orbit_eV": 1.88, "dimensions_of_bonding": 3, "is_polar": true, "nearest_neighbours_Å": {"Pu–Cl": 2.72, "In–Cl": 2.82, "Cs–Cl": 3.41}, "neighbours": {"Cs": "6 Cl (2 at 3.41, 2 at 3.51 and 2 at 3.54 Å)", "In": "3 Cl (1 at 2.82, 1 at 2.91 and 1 at 2.98 Å) [InCl₃ trigonal pyramid]", "Pu": "6 Cl (2 at 2.72, 2 at 2.74 and 2 at 2.75 Å) [PuCl₆ octahedron, angles 82 to 99°]", "Cl1": "1 Pu at 2.72 Å, 1 In at 2.91 Å and 1 Cs at 3.51 Å", "Cl2": "1 Pu at 2.74 Å, 1 In at 2.82 Å and 1 Cs at 3.41 Å", "Cl3": "1 Pu at 2.75 Å, 1 In at 2.98 Å and 1 Cs at 3.54 Å"}, "lowest_mixture_of_other_formulas": [{"formula": "In2PuCl5", "space_group": "Pnma", "share_of_atoms": 0.6, "formation_energy_eV_per_atom": -1.728, "structure_is_from": "Alexandria"}, {"formula": "Cs3PuCl6", "space_group": "C2/c", "share_of_atoms": 0.25, "formation_energy_eV_per_atom": -2.399, "structure_is_by_analogy": true}, {"formula": "Cs3In2Cl9", "space_group": "R-3c", "share_of_atoms": 0.117, "formation_energy_eV_per_atom": -1.852, "structure_is_from": "the Materials Project"}, {"formula": "In", "share_of_atoms": 0.033}], "energy_above_that_mixture_meV_per_atom": 40}, "notes_on_the_results": {"notes": ["The crystal's relaxation moved far from the starting structure.", "The crystal's relaxation began in space group R3 with 10 atoms in the primitive cell, and didn't keep that symmetry.", "Through its 3 Cl, In shares an edge with 1 Pu, and a corner with 1 Pu. Through its 6 Cl, Pu shares edges with 2 In, and corners with 2 In. That count leaves out Cs.", "The magnetic order is undecided, since the lowest states are too close to rank with confidence. The spins lie 7.4 Å or more apart and hardly couple, so they would be paramagnetic at all but the lowest temperatures.", "Occupations of the f shells' natural orbitals, out of 1 for each spin, with U = 1 eV on Pu: Pu, majority 1.00, 0.99 × 4, 0.07, 0.06 and minority 0.04 × 2, 0.03, 0.02, 0.01 × 2, 0.00. These 5f orbitals are found without spin–orbit coupling, which would mix them, so the real states are combinations of them.", "The electrons with a U may settle in several states, and this is the lowest that a search found in this cell. The orbitals with a U have less symmetry than the starting structure, and the atoms were free to follow. An order of f orbitals can distort a crystal far more here than it really does.", "The band gap is indirect, from Γ to the zone-boundary point k = (1, 0, −0.5). Both edges of the gap belong to the majority spin. The least direct gap within one spin lies at the zone-boundary point k = (1, 0, −0.5). Here k is in the reciprocal axes of the conventional cell."]}, "run_times": {"relaxation_and_ground_state": ["The learned potential PET-OMat, first guess at the structure, which DFT may not use (10 atoms): 5 s on 4 vCPUs (AMD EPYC).", "r²SCAN+U single point, 12 runs (10 atoms, spin-polarised): from 34 s (18 k-points, light settings) to 3.4 min (24 k-points) on 4 vCPUs (Intel Xeon), summing to 19 min.", "r²SCAN+U single point, 8 runs (20 atoms, spin-polarised, light settings): from 20 s (12 k-points) to 87 s (32 k-points) on 16 vCPUs (Intel Xeon), summing to 5.5 min.", "r²SCAN+U search for the lowest filling of the orbitals, 3 runs (10 atoms, spin-polarised, light settings): from 37 s to 3.1 min (both of those: 8 k-points) on 4 vCPUs (Intel Xeon), summing to 6.3 min.", "r²SCAN+U relaxation, unconverged (10 atoms, 3×3×3 k-mesh, spin-polarised, 30 steps): 14 min on 16 vCPUs (Intel Xeon).", "r²SCAN+U relaxation, 7 runs (spin-polarised): from 2.6 min (10 atoms, 3×3×3 k-mesh, 2 steps) to 18 min (10 atoms, 24 k-points, 29 steps) on 16 vCPUs, summing to 50 min.", "r²SCAN+U relaxation, with its SCF unconverged (10 atoms, 3×3×3 k-mesh, spin-polarised): 1.8 min on 16 vCPUs (Intel Xeon).", "r²SCAN+U single point with band energies, 3 runs (10 atoms, spin-polarised): from 36 s (3×3×3 k-mesh, bands at 14 k-points) to 2.8 min (120 k-points, bands at 44 k-points) on 16 vCPUs (Intel Xeon), summing to 6.1 min.", "r²SCAN+U+SOC single point with band energies, 2 runs (10 atoms, 3×3×3 k-mesh): 3.6 min (bands at 14 k-points) and 18 min (with a search for the band edges over many further k-points) on 16 vCPUs (Intel Xeon).", "Together these used 28 vCPU-hours."]}}